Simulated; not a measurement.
{"formula": "Sr2PtAu", "space_group": "P2_1/m", "property": "optical response and colour of a metal", "method": {"name": "r²SCAN", "program": "dft", "known_error": "In our tests on 21 metals, its reflectance near 633 nm missed the measured one by 4 percentage points in the median, but by 19 to 28 in copper, TiN and AuAl₂, and in an earlier test by 38 in VN."}, "notes": ["The spectrum is that of independent particles, without local fields or spin–orbit coupling. The free electrons' damping isn't calculated, but taken as 0.1 eV. The transitions between bands are smeared by 0.1 eV, and their lifetimes, which would smooth peaks and dips, are left out.", "A reflectance is a flat surface's at normal incidence, and the colour is that of its mirror reflection in daylight. They and ε are means over polarisations. The film is free-standing and has that mean ε, and the sunlight is AM1.5G. The sphere is far smaller than the wavelength, and a value for a range is a mean over photon energy. The dip is the lowest clear local minimum from 390 to 750 nm, and its place is only rough.", "r²SCAN puts the filled d bands of Au too high, so any transitions from them begin too low, in a true metal by some tenths of an eV.", "The lowest plasmon is taken as the first energy at which ε₁ rises through zero with an ε₂ under 2, or under 5 if that zero is sharp. The strongest peak of energy loss can lie far higher."], "values": {"unscreened_plasma_energy_of_free_electrons_eV": 3.99, "least_unscreened_plasma_energy_over_polarisations_eV": 3.14, "polarisation_of_plasmon_and_onset": "in the direction in which the crystal conducts best", "lowest_plasmon_eV": 1.19, "interband_onset_eV": null, "width_of_clear_window_above_plasmon_eV": 0.0, "reflectance_percent": {"450 nm": 39, "550 nm": 44, "633 nm": 41, "650 nm": 41}, "permittivity_at_633_nm": {"ε1": 4.1, "ε2": 13}, "dip_in_reflectance": {"wavelength_nm": 490, "reflectance_percent": 36}, "interband_ε2": {"0.5 eV": 5.8, "0.75 eV": 7.9, "1 eV": 8.3, "1.25 eV": 4.9, "1.5 eV": 9.1, "2 eV": 12, "3 eV": 12, "5 eV": 4.2}, "colour_CIELAB": {"L*": 71, "a*": 0, "b*": 4, "C*": 4}, "sunlight_absorbed_by_an_opaque_piece_percent": 54, "daylight_through_a_10_nm_film_percent": 36, "width_of_hyperbolic_range_eV": 0.0, "absorption_of_a_small_sphere_in_water_um2_per_um3": {"400 to 700 nm": 17, "700 to 1350 nm": 12}, "mean_interband_ε2_from_800_to_2500_nm": 7.1}, "structure": {"cell": {"a": 6.099, "b": 4.587, "c": 8.485, "beta": 110.61}, "sites": [["Sr", "2e", 0.216, 0.25, 0.4351], ["Sr", "2e", 0.2272, 0.25, 0.9252], ["Pt", "2e", 0.6463, 0.25, 0.2871], ["Au", "2e", 0.6567, 0.25, 0.7879]], "relaxed_in": "r²SCAN", "starting_structure": "a calculated one from the Alexandria database"}, "ground_state": {"method": "r²SCAN", "program": "dft", "energy_above_hull_meV_per_atom": 0, "magnetic_order": "none"}, "notes_on_the_results": {"notes": ["The free electrons' plasma energy is 3.99 eV (4.6 along b, 4.0 at 4° from c and 3.1 nearly perpendicular to the bc plane). The plasmon is given for light polarised in the direction in which the crystal conducts best. With the transitions between bands, the lowest plasmon lies at 1.19 eV, where that polarisation's ε₁ rises through zero and ε₂, with the free electrons' part, is 2.9. With such a loss a zero counts only if its width is under a fifth of its energy, and this one's width is 0.12 eV, which depends on the assumed damping.", "Up to 8 eV, the mean ε₂ of the transitions between bands has local peaks of 11 at 0.9 eV and 13 at 2.1 eV. For light polarised in the direction in which the crystal conducts best, the ε₂ of the transitions between bands is already over 1 at 0.3 eV, the lowest energy that is looked at, so no onset is given. It is over 1 at the plasmon, so no clear window, in which it would stay under 1, opens there.", "At 633 nm, by axis, ε is 0.98 + 17i along b, 3.8 + 14i perpendicular to the bc plane and 7.6 + 6.4i along c. Depending on the polarisation, the reflectance runs from 30 to 51%, a contrast of 21 points.", "Between 0.5 and 5 eV, a small sphere of it in water absorbs with its most prominent peak at 1.13 eV, where its cross-section for each volume is 25 μm² per μm³ and ε is −3.0 + 3.1i for the polarisation that absorbs most. By 5 eV that cross-section has risen further, to 92. The sphere's plasmon needs ε₁ near −3.5 and a small ε₂.", "From 2.83 eV to 4.24 eV, ε₁ is negative for one polarisation and positive for another, and that is the widest of several such stretches. But to count as hyperbolic it has to be larger in size than ε₂ in both, and no such range is 0.05 eV wide. Within that stretch it comes nearest at 3.10 eV, where ε is −3.9 + 15i along b and 2.8 + 11i at 39° from a."]}, "run_times": {"this_property": ["r²SCAN single point with independent-particle optics (8 atoms, 270 k-points, 91 empty bands): 64 min on 4 vCPUs (AMD EPYC)."]}}